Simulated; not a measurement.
{"formula": "TaRhPt2", "space_group": "P4/mmm", "property": "plasma frequency and Fermi velocity", "method": {"name": "r²SCAN", "program": "The DFT code and BoltzTraP2 26.3.1", "known_error": "In our tests on 28 metals, its plasma frequencies missed the measured ones by 13% in the median and were mostly too high, most of all in the magnets Fe and FeSn, at 1.7 and 2.6 times the measured."}, "notes": ["BoltzTraP2 interpolated the bands from 1950 irreducible k-points. The sums over the Fermi surface are at 300 K, without spin–orbit coupling. The plasma frequency is Drude's, unscreened. All electrons are taken to have one mean free path λ, which isn't calculated. Correlations that make electrons heavier are left out."], "structure": {"cell": {"a": 3.894, "c": 4.008}, "sites": [["Ta", "1a", 0, 0, 0], ["Rh", "1c", 0.5, 0.5, 0], ["Pt", "2e", 0, 0.5, 0.5]], "relaxed_in": "r²SCAN", "starting_structure": "a calculated one from the Alexandria database"}, "values": {"plasma_frequency_eV": 2.73, "rms_fermi_velocity_1e5_m_per_s": 4.91, "resistivity_times_mean_free_path_1e-16_ohm_m2": 38.0, "lowest_plasma_frequency_eV": 2.53, "highest_plasma_frequency_eV": 3.1, "resistivity_times_mean_free_path_along_best_axis_1e-16_ohm_m2": 31.1, "resistivity_times_mean_free_path_along_worst_axis_1e-16_ohm_m2": 42.7}, "ground_state": {"method": "r²SCAN", "program": "dft", "energy_above_hull_meV_per_atom": 28, "magnetic_order": "none"}, "notes_on_the_results": {"notes": ["The plasma frequency is 2.53 eV in the ab plane and 3.10 along c, with a root mean square of 2.73. On their own k-mesh, these sums have 0.18 states per eV and atom at the Fermi level.", "The resistivity times λ is 42.7 × 10⁻¹⁶ Ω m² in the ab plane and 31.1 along c, with a harmonic mean of 38.0.", "The remaining notes are on the crystal's structure and ground state.", "The crystal lies 28 meV per atom above another structure of this formula, one from our own calculations in space group Cmcm."]}, "run_times": {"this_property": ["r²SCAN single point with band energies, 6 runs (4 atoms, 686 k-points): from 14 s (bands at 128 k-points) to 23 s (bands at 320 k-points) on 4 vCPUs (Intel Xeon), summing to 1.7 min.", "r²SCAN single point with band energies (4 atoms, 686 k-points, bands at 1,950 k-points): 8 s on 16 vCPUs (AMD EPYC).", "BoltzTraP2, band interpolation and Boltzmann transport, 4 runs (4 atoms): from 16 s (7 bands, 128 irreducible k-points) to 53 s (7 bands, 1,950 irreducible k-points) on 4 vCPUs (AMD EPYC), summing to 1.8 min.", "Together these used 16 vCPU-minutes."]}}